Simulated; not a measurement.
{"series": "IrH(CO)3* + H* → Ir(CO)3* + H2*, on the clean faces of conductors", "what_changes": "the face", "about": "These values are gathered from the members' own records, and the series may have further members that aren't given here. A pair of members is compared in the methods that have both. The methods disagree on it if two put it in opposite orders, each by more than any stated margin, and it's otherwise too close to tell if one is within that margin. Signs are counted likewise. A percentage is null where the mean size is within the margin. Agreement between methods doesn't show that they're right.", "quantities": [{"quantity": "the reaction's energy, in eV", "methods_and_checks": ["Plane-wave PAW DFT. rev-vdW-DF2 made the structures and vibrations, from starts that learned potentials proposed, and r²SCAN+rVV10, optB88-vdW and RPBE are single points on those structures. optB88-vdW is close kin to rev-vdW-DF2, so their agreement shows little, and RPBE has no dispersion, so it binds large fragments too weakly. A star marks what is adsorbed. Each fragment is alone in its cell on a clean face, where a film that grows is crowded and rough. Energies are electronic, with no zero-point energy unless they say so. Against 9 binding energies of H, O and small molecules on Ru, Rh and Ir, derived from measurements, the mean absolute error was 0.33 eV (29% of the mean size) in rev-vdW-DF2, 0.49 (43%) in r²SCAN+rVV10, 0.33 (29%) in optB88-vdW and 0.29 (25%) in RPBE. In rev-vdW-DF2, all of them were too strong. RPBE's error is mostly that of NH₃ and two alkanes, which it binds too weakly or not at all. In rev-vdW-DF2, 7 differences between them of over 0.2 eV (0.61 on average) were 25% off, and 100% had the right sign. So rev-vdW-DF2 missed our pass mark (0.2 eV and 25%, with differences under 50% off and 85% right in sign). Trends between faces are barely tested. No measured case had a halogen, a precursor or a large ligand, or was on Mo or a compound. In all 26 whole reactions that were checked against tabulated enthalpies (of metal halides, carbonyls and RuO₄), all four methods put the way from the gaseous precursor to the film too far uphill, by a mean 1.6 to 1.9 eV a molecule (47% to 57% of the mean size). Their spread doesn't show this error, and how it's shared among the steps is unknown."], "members": [{"member": "Ir(111)", "rev-vdW-DF2": 0.81, "r²SCAN+rVV10": 1.04, "optB88-vdW": 0.71, "RPBE": 0.63}, {"member": "IrAl(110)", "rev-vdW-DF2": 0.6, "r²SCAN+rVV10": 0.79, "optB88-vdW": 0.53, "RPBE": 0.52}], "agreement": {"margin": 0.05, "all methods but RPBE": {"on_each_member's_sign": {"agree": 2, "disagree": 0}, "on_each_pair's_order": {"agree": 1, "disagree": 0}}, "all methods": {"on_each_member's_sign": {"agree": 2, "disagree": 0}, "on_each_pair's_order": {"agree": 1, "disagree": 0}}, "r²SCAN+rVV10 against rev-vdW-DF2": {"on_each_member's_sign": {"agree": 2, "disagree": 0}, "on_each_pair's_order": {"agree": 1, "disagree": 0}, "mean_difference": 0.21, "mean_absolute_difference_as_percent_of_the_mean_size": 29.8, "mean_absolute_difference_in_changes_between_members_as_percent_of_their_mean_size": 19.0}, "optB88-vdW against rev-vdW-DF2": {"on_each_member's_sign": {"agree": 2, "disagree": 0}, "on_each_pair's_order": {"agree": 1, "disagree": 0}, "mean_difference": -0.085, "mean_absolute_difference_as_percent_of_the_mean_size": 12.1, "mean_absolute_difference_in_changes_between_members_as_percent_of_their_mean_size": 14.3}, "RPBE against rev-vdW-DF2": {"on_each_member's_sign": {"agree": 2, "disagree": 0}, "on_each_pair's_order": {"agree": 1, "disagree": 0}, "mean_difference": -0.13, "mean_absolute_difference_as_percent_of_the_mean_size": 18.4, "mean_absolute_difference_in_changes_between_members_as_percent_of_their_mean_size": 47.6}}}, {"quantity": "the barrier, as the rise from the reactants to the highest of them, the top and the products, in eV", "methods_and_checks": ["Plane-wave PAW DFT. rev-vdW-DF2 made the structures and vibrations, from starts that learned potentials proposed, and r²SCAN+rVV10, optB88-vdW and RPBE are single points on those structures. optB88-vdW is close kin to rev-vdW-DF2, so their agreement shows little, and RPBE has no dispersion, so it binds large fragments too weakly. A star marks what is adsorbed. Each fragment is alone in its cell on a clean face, where a film that grows is crowded and rough. Energies are electronic, with no zero-point energy unless they say so. Against 15 barriers of small molecules on Ru, Rh, Ir and NiAl, derived from measurements (three are those of functionals that match molecular beams, one of them RPBE), the mean absolute error was 0.41 eV (46% of the mean size) in rev-vdW-DF2, 0.50 (55%) in r²SCAN+rVV10, 0.35 (39%) in optB88-vdW and 0.16 (18%) in RPBE. On average rev-vdW-DF2 put the 7 from the gas 0.56 eV (77%) too low, the 5 splittings on the surface 0.29 eV (31%) too low and the 3 recombinations 0.28 eV (22%) too high. In rev-vdW-DF2, 29 differences between them of over 0.2 eV (0.87 on average) were 58% off, and 86% had the right sign. So rev-vdW-DF2 missed our pass mark (0.2 eV and 25%, with differences under 50% off and 85% right in sign). RPBE met it. Trends between faces are barely tested. No measured case had a halogen, a precursor or a large ligand, or was on Mo or a silicide. In all 26 whole reactions that were checked against tabulated enthalpies (of metal halides, carbonyls and RuO₄), all four methods put the way from the gaseous precursor to the film too far uphill, by a mean 1.6 to 1.9 eV a molecule (47% to 57% of the mean size). Their spread doesn't show this error, and how it's shared among the steps is unknown."], "members": [{"member": "Ir(111)", "rev-vdW-DF2": 0.98, "r²SCAN+rVV10": 1.14, "optB88-vdW": 0.9, "RPBE": 0.95}, {"member": "IrAl(110)", "note": "On the lowest proposed path DFT couldn't converge this step's saddle, so the barrier is only an estimate, which may be too high or too low.", "rev-vdW-DF2": 1.19, "r²SCAN+rVV10": 1.37, "optB88-vdW": 1.14, "RPBE": 1.16}], "agreement": {"margin": 0.05, "all methods but RPBE": {"on_each_member's_sign": {"agree": 2, "disagree": 0}, "on_each_pair's_order": {"agree": 1, "disagree": 0}}, "all methods": {"on_each_member's_sign": {"agree": 2, "disagree": 0}, "on_each_pair's_order": {"agree": 1, "disagree": 0}}, "r²SCAN+rVV10 against rev-vdW-DF2": {"on_each_member's_sign": {"agree": 2, "disagree": 0}, "on_each_pair's_order": {"agree": 1, "disagree": 0}, "mean_difference": 0.17, "mean_absolute_difference_as_percent_of_the_mean_size": 15.7, "mean_absolute_difference_in_changes_between_members_as_percent_of_their_mean_size": 9.5}, "optB88-vdW against rev-vdW-DF2": {"on_each_member's_sign": {"agree": 2, "disagree": 0}, "on_each_pair's_order": {"agree": 1, "disagree": 0}, "mean_difference": -0.065, "mean_absolute_difference_as_percent_of_the_mean_size": 6.0, "mean_absolute_difference_in_changes_between_members_as_percent_of_their_mean_size": 14.3}, "RPBE against rev-vdW-DF2": {"on_each_member's_sign": {"agree": 2, "disagree": 0}, "on_each_pair's_order": {"agree": 1, "disagree": 0}, "mean_difference": -0.03, "mean_absolute_difference_as_percent_of_the_mean_size": 2.8, "mean_absolute_difference_in_changes_between_members_as_percent_of_their_mean_size": 0.0}}}]}